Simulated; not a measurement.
{"property": "capture of carriers at a defect's level", "host": "Hf₀.₅Zr₀.₅O₂ in hafnia's polar orthorhombic form, with Hf and Zr in alternate (001) planes", "formula": "HfZrO4", "space_group": "Pc", "defect": "Ta on a site of Hf next to a vacancy of Zr", "symbol": "Ta_Hf–v_Zr", "level": "(0/-1)", "series": ["Capture at the levels of Ta_Hf–v_Zr in Hf₀.₅Zr₀.₅O₂ in hafnia's polar orthorhombic form, with Hf and Zr in alternate (001) planes", "Capture at the (0/-1) level of Ta_Hf in Hf₀.₅Zr₀.₅O₂ in hafnia's polar orthorhombic form, with Hf and Zr in alternate (001) planes, alone and with a neighbouring defect", "Capture at the (0/-1) level of v_Zr in Hf₀.₅Zr₀.₅O₂ in hafnia's polar orthorhombic form, with Hf and Zr in alternate (001) planes, alone and with a neighbouring defect"], "method": "Every value is calculated by DFT, and not measured, in our plane-wave PAW DFT code. Each is under its method's name: the screened hybrid HSE06; DD-r²SCAN, which is r²SCAN with a share of 1/ε∞ = 0.205 of unscreened exact exchange; the middle-range hybrid HISS; or plain r²SCAN, whose gap is too narrow. The cell has 144 sites, on r²SCAN's lattice, with one mean-value k-point and smooth cutoffs centred on 510 eV (HSE06 and HISS) and 540 eV (DD-r²SCAN and r²SCAN). Each charge's start came from a search of many sites, shapes and spins in r²SCAN and HSE06, on an earlier build. HSE06 relaxed those starts. To find two states that a downhill path joins, one charge's structure is then given the other charge and relaxed. Each method relaxed both states at those spins, and followed each along the line through the minima, with closed shells kept unpolarised. Lower electronic states were searched for at both minima's structures, and not at the other points. The points take a looser SCF tolerance than the default, which moved a test's energy by under 0.2 meV. Where the carrier leaves its orbital on the defect, the difference of the two curves is extended as a straight line. Levels have Kumagai and Oba's correction (Phys. Rev. B 89, 195205), and count from that method's own band edges. The ions beyond the cell are added, as a second vibration that a point charge displaces, to the relaxation energies, Huang–Rhys factors, light, barriers and cross-sections. Cross-sections follow Alkauskas, Yan and Van de Walle (Phys. Rev. B 90, 075202), on each method's anharmonic curves. All take HSE06's electron–phonon coupling with the bands within 26 meV of the edge, uncorrected for the cell's charge, and a point charge's Sommerfeld factor at HSE06's harmonic mean mass. That analysis is by our own code. There is no spin–orbit coupling, dispersion term, vibrational entropy or narrowing of the gap by vibrations.", "lab_check": {"result": "This kind missed most of the marks that were set before it was compared with measurements. Only its levels passed. The figures are HSE06's, mostly for Si, Ge and GaN, and no gate oxide or silicon nitride was checked.", "levels": "Passed in HSE06 and DD-r²SCAN, and missed in the other two. 55 of 57 were found, and missed by 0.13 eV on average (10% of the gap), and by up to 0.67. DD-r²SCAN's missed by 0.13, HISS's by 0.18 and r²SCAN's by 0.28. Differences within a host missed by 0.14 eV, which is 90% of their mean size, though those over 0.2 eV had the right sign in 93% of pairs. The only three in oxides (Ga₂O₃ and ZnO) were all about 0.4 eV too shallow (34 to 71% of their depth). HSE06's gaps of GaN and AlN are 8% too narrow, and the other hybrids' 5 to 16% too wide. Oxides' gaps may be further off.", "relaxation_energies": "Missed. 20 were too large by 0.17 eV on average (53% of the measured mean), as an offset and not a factor, and the other hybrids' were larger still. In GaN about 0.07 eV of that comes from how the measured ones are defined. Changes within a host were good to 28%, and those over 0.1 eV had the right sign in 96% of pairs. Ten phonon energies were 37% too low, largely as they leave out the ions beyond the cell.", "light": "Missed. All 16 energies were too low, by 0.45 eV on average (17%; DD-r²SCAN's missed by 12% and HISS's by 11%) and by up to 1.3 in ZnO, though changes over 0.2 eV within a host all had the right sign. Ten widths in GaN were within 11% on average, but their order was unreliable.", "cross_sections": "Missed badly. 30 of 44 got a value. The 16 that release under three times their relaxation energy were off by a median factor of 10, and by up to 10⁵. The other 14 were off by a median factor of about 6,000, and by up to 10¹⁰ or more, nearly all too low, as were all 7 at attractive centres.", "barriers": "Missed. The cross-sections' own had a value for only 11, which missed by 0.02 eV on average, or as much as their size. Of the 16 classical barriers on the curves, 8 were under 0.1 eV, and the rest were 0.12 to 2.3 eV. So a high barrier or a small cross-section here doesn't show that the real capture is slow."}, "known_error": "A random sample, of 69 levels of 25 defects, was repeated in HSE06 in a cell about twice as large, at one k-point. In gaps over 2 eV the levels moved by 0.3% of the gap on average, the relaxation energies by 1.5% of their mean and the barriers by 5% of theirs. In narrower gaps those were 1.3%, 7% and 27%, the last mostly in a few cases. Cross-sections typically moved under twofold, but at worst by over 10⁵ (in Ge). By the later, fuller set of those repeats, about one in nine distances between the minima, and one in seven Huang–Rhys factors, moved by 10% or more. Searching 26 crossings in all coordinates changed their barriers by about 20% of their mean, and lowered 5 by over 0.1 eV. In a small cell, VASP's HSE06 repeated 172 sums of the two relaxation energies to 0.3% of their mean in the wider gaps, and to 0.5% in the narrower. In one more it ended in another electronic state, and was 55% higher. A barrier that rests on an extended curve is rough. Searching 61 defects again, with three times the random moves, found a lower state at 7 of their 183 stable charges (4%).", "definitions": "Q is the mass-weighted distance along the straight line from the higher charge's minimum (x = 0) to the lower's (x = 1). A charge's relaxation energy is its energy at the other's structure above its own minimum. Its phonon energy is from the cell's curvature along Q about that minimum, and its Huang–Rhys factor counts the phonons in its relaxation. A barrier on the curves is the least classical energy at which the two states meet, with the carrier at its band's edge. Tunnelling or a crossing off the line can make a real activation energy far lower, and a repulsive centre's field adds to it. Marcus's is (released − λ)²/4λ, for the mean relaxation energy λ, where the two are within twofold. A capture is inverted if it releases more than the final charge's relaxation energy. Light's energies are vertical ones, between the level and that band's edge. They're given where they lie in the gap and both charges keep the carrier on the defect, and don't show that it glows. A width is at half height, for a Gaussian. It takes one vibration along the line for all those in the cell, and so is narrower than they would give wherever soft and stiff ones both take part. A cross-section is for direct capture by many phonons alone, into one final structure, and is the coefficient over √(3kT/m), with the density-of-states mass. It leaves out capture through excited or hydrogen-like states, other vibrations, Auger capture and light, so a real one can be far larger. The carrier is taken to be in its band, though many oxides trap holes by themselves. A host's atom between the sites, with an empty site beside it, has sometimes just swung aside by about 1 Å, with its bonds whole. A small v is a vacancy.", "notes_with_values_in_HSE06_unless_they_name_another_method": ["In this host HSE06 traps a hole with no defect, about 0.35 eV from its band's edge. So a defect binds one only by as much as its level is deeper than that."], "band_gap_eV": {"HSE06": 5.62, "DD-r²SCAN": 6.33, "HISS": 6.49, "r²SCAN": 4.47}, "level_above_valence_band_eV": {"HSE06": 1.69, "DD-r²SCAN": 2.03, "HISS": 2.21, "r²SCAN": 0.92}, "distance_between_the_minima_u½Å": {"HSE06": 2.8, "DD-r²SCAN": 2.82, "HISS": 2.78, "r²SCAN": 2.7}, "longest_move_of_an_atom_Å": {"HSE06": 0.25, "DD-r²SCAN": 0.25, "HISS": 0.24, "r²SCAN": 0.24}, "part_of_each_relaxation_energy_from_ions_beyond_the_cell_eV": 0.29, "states": [{"charge": 0, "net_spin_μB": 1, "structure_in_HSE06": "One O lies between the sites, with 1 O at 1.31 Å and 1 Hf at 2.40 Å. One Ta lies on a 7-fold site of Hf, with 7 O at 1.88 to 2.30 Å. A 7-fold site of Zr is empty, 1.60 Å from the O and 3.38 Å from the Ta. A 3-fold site of O is empty, 1.07 Å from the O and 4.80 Å from the Ta. The two empty sites are 2.03 Å apart. Those two atoms are 4.08 Å apart.", "relaxation_is_a_rough_one_from_an_extended_curve_in": "r²SCAN", "relaxation_energy_eV": {"HSE06": 1.49, "DD-r²SCAN": 1.54, "HISS": 1.65, "r²SCAN": 1.09}, "phonon_energy_meV": {"HSE06": 37, "DD-r²SCAN": 37, "HISS": 39, "r²SCAN": 35}, "Huang_Rhys_factor": {"HSE06": 36.0, "DD-r²SCAN": 37.0, "HISS": 39.0, "r²SCAN": 27.0}}, {"charge": -1, "net_spin_μB": 0, "structure_in_HSE06": "One Ta lies on a 7-fold site of Hf, with 7 O at 1.88 to 2.30 Å. A 7-fold site of Zr is empty, 3.38 Å from the Ta. Of the host's other atoms, these have drawn together: O–O from 2.73 to 1.45 Å. Of the host's other atoms, these have drawn apart: Zr–O from 2.16 to 3.24 Å.", "relaxation_energy_eV": {"HSE06": 1.59, "DD-r²SCAN": 1.63, "HISS": 1.7, "r²SCAN": 1.44}, "phonon_energy_meV": {"HSE06": 39, "DD-r²SCAN": 40, "HISS": 41, "r²SCAN": 38}, "Huang_Rhys_factor": {"HSE06": 37.0, "DD-r²SCAN": 37.0, "HISS": 38.0, "r²SCAN": 34.0}}], "electron_capture": {"reaction": "Ta_Hf–v_Zr(0) + e⁻ → Ta_Hf–v_Zr(-1)", "centre": "neutral", "energy_released_eV": {"HSE06": 3.93, "DD-r²SCAN": 4.3, "HISS": 4.28, "r²SCAN": 3.55}, "Marcus's_barrier_eV": {"HSE06": 0.92, "DD-r²SCAN": 1.16, "HISS": 1.01, "r²SCAN": 1.03}, "emitted_light_eV": {"HSE06": 2.33, "DD-r²SCAN": 2.67, "HISS": 2.58, "r²SCAN": 2.11}, "its_width_at_0_K_eV": {"HSE06": 0.62, "DD-r²SCAN": 0.62, "HISS": 0.64, "r²SCAN": 0.59}, "absorbed_light_that_frees_the_carrier_eV": {"HSE06": 5.42, "DD-r²SCAN": 5.84, "HISS": 5.94}, "direct_multiphonon_cross_section_at_300_K_cm²": {"HSE06": 1.2e-24, "DD-r²SCAN": "under 1e-24", "HISS": "under 1e-24", "r²SCAN": 1.6e-23}, "in_HSE06": {"coupling_eV_per_u½Å": 0.016, "coupling_taken_at": "Ta_Hf–v_Zr(-1)", "Sommerfeld_factor_at_300_K": 1.0, "coefficient_at_300_K_cm³_per_s": 1e-17, "cross_section_cm²": {"150 K": "under 1e-24", "450 K": 3.8e-23}}}, "hole_capture": {"reaction": "Ta_Hf–v_Zr(-1) + h⁺ → Ta_Hf–v_Zr(0)", "centre": "attractive", "energy_released_eV": {"HSE06": 1.69, "DD-r²SCAN": 2.03, "HISS": 2.21, "r²SCAN": 0.92}, "barrier_rests_on_an_extended_curve_in": "HSE06, DD-r²SCAN, HISS and r²SCAN", "barrier_on_the_curves_eV": {"HSE06": 0.01, "DD-r²SCAN": 0.05, "HISS": 0.05, "r²SCAN": 0.01}, "Marcus's_barrier_eV": {"HSE06": 0.0, "DD-r²SCAN": 0.03, "HISS": 0.04, "r²SCAN": 0.02}, "emitted_light_eV": {"HSE06": 0.2, "DD-r²SCAN": 0.49, "HISS": 0.56}, "absorbed_light_that_frees_the_carrier_eV": {"HSE06": 3.29, "DD-r²SCAN": 3.66, "HISS": 3.91, "r²SCAN": 2.36}, "doubts_on_the_cross_section": "A value over 1.7e-14 cm² passes what s-wave scattering allows at 300 K, so it only shows that the capture is very fast.", "direct_multiphonon_cross_section_at_300_K_cm²": {"HSE06": 4.5e-13, "DD-r²SCAN": 1.6e-13, "HISS": 1.2e-13, "r²SCAN": 4.2e-13}, "its_range_among_the_hybrids_in_decades": 0.6, "in_HSE06": {"coupling_eV_per_u½Å": 0.05, "coupling_taken_at": "Ta_Hf–v_Zr(0)", "Sommerfeld_factor_at_300_K": 9.0, "coefficient_at_300_K_cm³_per_s": 3.3e-06, "cross_section_cm²": {"150 K": 9e-13, "450 K": 2.8e-13}, "its_activation_energy_near_300_K_eV": -0.03}}, "agreement_between_methods": {"the_level_lies": {"in the gap's lower half": "HSE06, DD-r²SCAN, HISS and r²SCAN"}, "the_lower_barrier_on_the_curves_is": {"the hole's": "HSE06, DD-r²SCAN, HISS and r²SCAN"}, "the_electron's_capture_is": {"inverted": "HSE06, DD-r²SCAN, HISS and r²SCAN"}, "the_hole's_capture_is": {"inverted": "HSE06, DD-r²SCAN and HISS", "not inverted": "r²SCAN"}, "range_of_λ_among_the_hybrids_as_percent_of_its_mean": 8}, "atoms_in_HSE06": {"orbital_that_takes_the_carrier": "By Löwdin's projections at x = 0.5 and one k-point, which can make like atoms differ, it has 57% on O1 (mostly p) and 27% on O2 (mostly p), and 1% on the half of the atoms that is furthest from the defect.", "bonds_and_near_distances_that_change_most_Å_from_0_to_-1": ["Hf1–O1 2.405 → 2.116", "O2–Hf1 3.062 → 2.785", "O4–O2 3.264 → 3.510", "O3–O2 3.090 → 3.311", "O2–O10 4.186 → 4.404", "Hf2–O2 2.384 → 2.223", "Zr2–O2 2.272 → 2.125", "O2–O1 1.307 → 1.450", "Zr3–O12 3.131 → 2.996"], "shortest_distances_between_a_vacancy's_neighbours_Å": ["O–O 1.31 → 1.45 (2.73 in the perfect crystal)", "O–O 2.60 → 2.60 (2.54 in the perfect crystal)", "O–O 2.67 → 2.78 (2.53 in the perfect crystal)", "O–O 2.73 → 2.75 (2.56 in the perfect crystal)", "O–O 2.82 → 2.82 (2.56 in the perfect crystal)", "O–O 2.90 → 2.91 (2.66 in the perfect crystal)"], "columns": "atom | place at x = 0, in Å from the defect's middle | move to x = 1, in Å | moments at x = 0 and 1, in μB | Bader charges likewise", "nearest_atoms": ["O1 | 0.20 -0.65 -0.97 | 0.12 -0.01 -0.19 | 0.57 0.00 | -0.29 -0.66", "Ta1 | -1.83 0.79 2.27 | 0.00 0.00 0.00 | 0.00 0.00 | 3.08 3.08", "O3 | -0.25 -0.20 1.97 | 0.01 0.01 0.00 | 0.00 0.00 | -1.25 -1.25", "O4 | -0.98 2.15 1.14 | 0.00 0.01 0.00 | 0.00 0.00 | -1.28 -1.28", "O5 | -2.77 -0.79 1.56 | 0.02 0.01 -0.01 | 0.00 0.00 | -1.35 -1.35", "O6 | -3.23 1.75 3.49 | 0.01 0.01 0.00 | 0.00 0.00 | -1.37 -1.37", "O7 | -1.50 -0.13 4.16 | 0.00 0.00 0.00 | 0.00 0.00 | -1.34 -1.34", "O8 | -0.66 2.15 3.56 | 0.00 0.00 0.00 | 0.00 0.00 | -1.36 -1.37", "O9 | 1.95 -2.95 -1.54 | 0.02 -0.06 0.01 | 0.00 0.00 | -1.40 -1.40", "O10 | 1.90 1.84 1.04 | 0.01 0.00 0.01 | 0.00 0.00 | -1.31 -1.31", "Hf1 | 0.65 -1.93 -2.96 | -0.05 0.05 0.08 | 0.01 0.00 | 2.76 2.76", "O11 | -3.48 1.75 0.99 | 0.00 0.01 0.00 | 0.00 0.00 | -1.37 -1.37", "Zr1 | 3.17 -1.92 -0.16 | -0.03 0.00 -0.01 | 0.00 0.00 | 2.71 2.71", "O12 | -0.22 -0.23 -3.62 | -0.04 -0.03 -0.12 | 0.00 0.00 | -1.36 -1.36", "Zr2 | -2.31 -2.02 -0.23 | 0.08 0.04 -0.05 | 0.02 0.00 | 2.72 2.73", "Hf2 | -1.88 0.90 -2.90 | 0.03 -0.03 0.05 | 0.00 0.00 | 2.77 2.78", "Zr3 | -2.23 -1.88 -5.36 | 0.01 0.01 0.01 | 0.00 0.00 | 2.74 2.74"]}, "curves_in_HSE06": {"columns": "x | Q in u½Å | the cell's energy in eV above its own minimum, of Ta_Hf–v_Zr(0) | of Ta_Hf–v_Zr(-1). Brackets mark a point that the curve leaves out, as one charge's electrons are changing their state there or before it, and a dash one that wasn't obtained.", "points": ["-1.45 | -4.07 | 2.584 | 6.649", "-0.69 | -1.93 | 0.598 | 3.473", "-0.33 | -0.93 | 0.140 | 2.245", "0.00 | 0.00 | 0.000 | 1.307", "0.25 | 0.70 | 0.079 | 0.754", "0.50 | 1.40 | 0.315 | 0.344", "0.75 | 2.10 | 0.702 | 0.088", "1.00 | 2.80 | 1.209 | 0.000", "1.32 | 3.68 | (1.690) | 0.152", "1.62 | 4.55 | – | 0.616", "1.93 | 5.40 | – | 1.417", "2.24 | 6.26 | – | 2.617"]}, "host_crystal": {"primitive_cell_Å": ["0.0000 5.0511 0.0000", "-0.0077 0.0000 5.0781", "5.2654 0.0000 -0.0080"], "supercell_matrix": [[-2, 1, -1], [1, -2, -1], [-1, -2, 1]], "nearest_image_Å": 12.5, "means_over_directions_in_r²SCAN": {"optical_permittivity": 4.88, "static_permittivity": 23.6, "mean_longitudinal_optical_phonon_meV": 83}, "masses_of_one_band_and_valley_in_HSE06": {"electron": {"density_of_states": 1.8, "harmonic_mean": 1.8}, "hole": {"density_of_states": 2.5, "harmonic_mean": 1.7}}}, "run_times": ["HSE06 relaxation and search for lower electronic states in our DFT code, 3 runs (143 atoms): 31 to 43 s each on one H100.", "HSE06 in our DFT code: both charges' relaxations, the points of both curves, and the searches for lower electronic states (143 atoms): 230 s on one H100.", "HSE06 relaxation of the perfect supercell, and band edges in the primitive cell, in our DFT code (144 atoms): 24 s on one H200.", "HSE06 electron–phonon couplings with the band edges in our DFT code (143 atoms): 150 s on one H100.", "DD-r²SCAN in our DFT code: both charges' relaxations, the points of both curves, and the searches for lower electronic states (143 atoms): 326 s on one H100.", "DD-r²SCAN relaxation of the perfect supercell, and band edges in the primitive cell, in our DFT code (144 atoms): 24 s on one H200.", "HISS in our DFT code: both charges' relaxations, the points of both curves, and the searches for lower electronic states (143 atoms): 395 s on one H100.", "HISS relaxation of the perfect supercell, and band edges in the primitive cell, in our DFT code (144 atoms): 34 s on one H200.", "r²SCAN in our DFT code: both charges' relaxations, the points of both curves, and the searches for lower electronic states (143 atoms): 1,245 s on 32 vCPUs (Intel Xeon Platinum 8488C).", "r²SCAN relaxation of the perfect supercell, and band edges in the primitive cell, in our DFT code (144 atoms): 17 s on 32 vCPUs (AMD EPYC)."]}